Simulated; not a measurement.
{"formula": "Sr6Y2Al4O15", "space_group": "C2", "property": "Seebeck coefficient against doping and temperature", "of": {"carriers": "electrons"}, "method": {"name": "Boltzmann equation at a constant relaxation time, on r²SCAN's bands with spin–orbit coupling", "program": "The DFT code and BoltzTraP2 26.3.1", "known_error": "In our only tests with gaps over 1 eV in r²SCAN, on three oxides and TiCoSb, whose gaps reach 2.2 eV, it fell short of all 14 measured coefficients, typically by a third. Our checks add no k-points between the lines that a note describes, so a value can occasionally be off by several times what they show, above all where many bands cross near an edge, as in a supercell."}, "notes": ["Each mass is that of one parabolic band with as many electrons and the same conductivity or Seebeck coefficient.", "The values without an axis are for grains of all orientations side by side. In so low a symmetry the axes are the conductivity's principal ones, which are found anew at each doping and temperature.", "While one sign of carrier conducts, the coefficient depends on how the relaxation time changes with energy, and not on its length. The second set of values has scattering in proportion to the density of states, which in doped crystals missed measurements by more, nearly always falling short, and sometimes had the wrong sign.", "The highest power factor is sought among the dopings of 10¹⁷ to 10²¹ per cm³ that give the coefficient the carriers' own sign, and leave the Fermi level within 0.5 eV of the gap.", "Doping only moves the Fermi level in the static crystal's bands, which is crude at 10²¹ per cm³. Phonon drag and polarons are left out, and whether the crystal can be so doped or so heated isn't calculated.", "The remaining notes are on the crystal's structure and ground state.", "The gap in r²SCAN is typically 20 to 30% too narrow, by our tests."], "caution": "Some of these results are doubtful; see the notes after them.", "structure": {"cell": {"a": 17.579, "b": 5.732, "c": 7.698, "beta": 90.75}, "sites": [["Sr", "2a", 0, 0, 0], ["Sr", "2b", 0, 0.9354, 0.5], ["Sr", "4c", 0.1591, 0.5645, 0.9672], ["Sr", "4c", 0.1733, 0.5452, 0.5043], ["Y", "4c", 0.157, 0.0405, 0.2463], ["Al", "4c", 0.013, 0.5006, 0.2267], ["Al", "4c", 0.1907, 0.0522, 0.7561], ["O", "2a", 0, 0.5041, 0], ["O", "4c", 0.0432, 0.216, 0.272], ["O", "4c", 0.0706, 0.6139, 0.6918], ["O", "4c", 0.0883, 0.7041, 0.2589], ["O", "4c", 0.1371, 0.0327, 0.9482], ["O", "4c", 0.1591, 0.0401, 0.5372], ["O", "4c", 0.2399, 0.3199, 0.7668], ["O", "4c", 0.2394, 0.3292, 0.227]], "relaxed_in": "r²SCAN", "starting_structure": "a calculated one from the Materials Project"}, "values": {"net_doping_per_cm3": [1e+18, 1e+19, 1e+20, 1e+21], "seebeck_coefficient_microvolt_per_K": {"300 K": [-389, -199, -62, null], "600 K": [-479, -284, -114, null], "900 K": [-533, -336, -155, null]}, "seebeck_coefficient_with_scattering_by_density_of_states_microvolt_per_K": {"300 K": [-343, -158, -38, null], "600 K": [-430, -237, -76, null], "900 K": [-481, -285, -108, null]}, "seebeck_coefficient_by_axis_microvolt_per_K": {"best conducting": {"300 K": [-389, -200, -62, null], "600 K": [-480, -285, -115, null], "900 K": [-534, -337, -156, null]}, "second": {"300 K": [-388, -199, -62, null], "600 K": [-479, -284, -113, null], "900 K": [-532, -335, -154, null]}, "third": {"300 K": [-389, -199, -62, null], "600 K": [-479, -284, -114, null], "900 K": [-532, -336, -154, null]}}, "conductivity_over_relaxation_time_1e18_per_ohm_m_s": {"300 K": [0.062, 0.62, 5.8, null], "600 K": [0.06, 0.59, 5.6, null], "900 K": [0.057, 0.57, 5.4, null]}, "conductivity_over_relaxation_time_by_axis_1e18_per_ohm_m_s": {"best conducting": {"300 K": [0.066, 0.65, 6.1, null], "600 K": [0.063, 0.63, 6.0, null], "900 K": [0.061, 0.6, 5.8, null]}, "second": {"300 K": [0.063, 0.62, 5.8, null], "600 K": [0.06, 0.6, 5.7, null], "900 K": [0.058, 0.57, 5.5, null]}, "third": {"300 K": [0.058, 0.58, 5.4, null], "600 K": [0.056, 0.56, 5.3, null], "900 K": [0.053, 0.53, 5.1, null]}}, "fermi_level_above_the_conduction_band_bottom_eV": {"300 K": [-0.05, 0.02, 0.17, null], "600 K": [-0.16, -0.03, 0.15, null], "900 K": [-0.29, -0.1, 0.13, null]}, "conductivity_mass_in_electron_masses": {"300 K": [0.45, 0.46, 0.49, null], "600 K": [0.47, 0.47, 0.5, null], "900 K": [0.49, 0.49, 0.52, null]}, "seebeck_mass_in_electron_masses": {"300 K": [0.44, 0.44, 0.45, null], "600 K": [0.45, 0.45, 0.46, null], "900 K": [0.45, 0.45, 0.46, null]}, "highest_power_factor_over_relaxation_time_1e10_W_per_m_K2_s": {"300 K": 2.7, "600 K": 7.5, "900 K": 13}, "doping_at_that_power_factor_per_cm3": {"300 K": 3e+19, "600 K": 7e+19, "900 K": 1e+20}, "seebeck_coefficient_at_that_power_factor_microvolt_per_K": {"300 K": -134, "600 K": -136, "900 K": -142}, "gap_of_these_bands_eV": 4.82}, "ground_state": {"method": "r²SCAN", "program": "dft", "energy_above_hull_meV_per_atom": 0, "magnetic_order": "none"}, "notes_on_the_results": {"notes": ["The bands have a gap of 4.82 eV, against a gap of 4.82 eV without spin–orbit coupling.", "Within 0.3 eV of their bottom, the conduction bands have minima at Γ (one valley).", "The sums count the calculated bands' states within 1.2 eV of the band edges, with BoltzTraP2's limit on the Fermi function's argument (fd._FD_XMAX) set to 60. For the second set, our script finds the mean squared velocity at each energy in bins of 0.005 meV, on up to eight randomly shifted k-meshes.", "BoltzTraP2 interpolated the bands from 380 k-points that symmetry leaves distinct, and misses further points near the edges by about 2 meV. The crystal's lattice planes lie up to 8.8 Å apart, so each k-point near a band edge was put on a line of 16 across the zone, at right angles to those planes. As a check, the sums were repeated with lines of half as many, and with a Fourier series that is smoother from one line to the next, each time with other random shifts. That changes the given tables of Seebeck coefficients and conductivities by 1% or less, with a coefficient's size taken as at least 86 μV/K and at most 500.", "A null Seebeck coefficient at one doping is where the Fermi level would lie over 0.5 eV beyond the gap, which wasn't calculated."]}, "run_times": {"this_property": ["r²SCAN+SOC single point with band energies, 3 runs (27 atoms, 24 k-points): from 68 s (bands at 35 k-points) to 2.0 min (bands at 75 k-points) on 16 vCPUs (AMD EPYC), summing to 4.5 min.", "r²SCAN+SOC single point with band energies, 2 runs (27 atoms, 24 k-points, bands at 140 k-points): 4.6 to 16 min each on 16 vCPUs (Intel Xeon).", "BoltzTraP2, band interpolation and Boltzmann transport, 3 runs (27 atoms, 46 bands): from 25 s (380 irreducible k-points) to 62 s (250 irreducible k-points) on 4 vCPUs (AMD EPYC), summing to 2.1 min.", "BoltzTraP2, band interpolation and search for valleys (27 atoms, 46 bands, 106 irreducible k-points): 3 s on 4 vCPUs (Intel Xeon).", "Together these used 6.8 vCPU-hours."]}}